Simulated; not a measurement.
{"formula": "Cs2AgSb", "space_group": "Cmcm", "property": "electric field gradients and quadrupole couplings", "method": {"name": "r²SCAN+rVV10", "program": "dft", "known_error": "In our tests on 74 crystals, 83 quadrupole couplings of various elements lay typically 10% from the measured ones, and within 25% four times in five, though small ones can be far off."}, "notes": ["The gradients are for atoms at rest. Vzz is the tensor's principal value of largest size. A coupling is the size of eQVzz/h, for the isotope's tabulated quadrupole moment Q (Stone, IAEA, INDC(NDS)-0833, 2021).", "Spin–orbit coupling is left out, which can move the gradients at and beside Sb. In our tests it moved some heavy elements' by next to nothing, and Bi's in Bi₂Se₃ by over half.", "The remaining notes are on the crystal's structure and ground state.", "The gap in r²SCAN+rVV10 is typically 20 to 30% too narrow, by our tests."], "values": {"sites": {"Cs": {"Vzz_1e21_V_per_m2": -5.09, "asymmetry": 0.15, "isotope": "133Cs", "quadrupole_coupling_size_MHz": 0.422, "highest_NQR_line_MHz": 0.09}, "Ag": {"Vzz_1e21_V_per_m2": -19.6, "asymmetry": 0.03}, "Sb": {"Vzz_1e21_V_per_m2": -10.3, "asymmetry": 0.62, "Vzz_axis": "along a", "isotope": "121Sb", "quadrupole_coupling_size_MHz": 135, "highest_NQR_line_MHz": 38.2}}}, "structure": {"cell": {"a": 11.53, "b": 8.424, "c": 6.721}, "sites": [["Cs", "8g", 0.169, 0.3454, 0.25], ["Ag", "4a", 0, 0, 0], ["Sb", "4c", 0, 0.7511, 0.25]], "relaxed_in": "r²SCAN+rVV10", "starting_structure": "a calculated one from the Open Quantum Materials Database"}, "ground_state": {"method": "r²SCAN+rVV10", "program": "dft", "energy_above_hull_meV_per_atom": 0, "magnetic_order": "none"}, "notes_on_the_results": {"notes": ["By Löwdin's projections, Sb's p orbital along the axis of Vzz holds 1.40 electrons, and the two across it 1.30 each on average. These counts move charge from anions to cations, so they compare only between sites with like neighbours, and to about 0.03 electron. In our tests an imbalance of under 0.2 electron followed the gradient poorly."]}, "run_times": {"this_property": ["r²SCAN+rVV10 single point with electric field gradients (8 atoms, 144 k-points): 35 s on 4 vCPUs (Intel Xeon).", "r²SCAN+rVV10 single point (8 atoms, 144 k-points): 43 s on 4 vCPUs (Intel Xeon).", "Together these used 5.2 vCPU-minutes."]}}